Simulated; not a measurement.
{"formula": "ScNi2As2", "space_group": "P4/nmm", "property": "plasma frequency and Fermi velocity", "method": {"name": "r²SCAN", "program": "The DFT code and BoltzTraP2 26.3.1", "known_error": "In our tests on 28 metals, its plasma frequencies missed the measured ones by 13% in the median and were mostly too high, most of all in the magnets Fe and FeSn, at 1.7 and 2.6 times the measured."}, "notes": ["BoltzTraP2 interpolated the bands from 355 irreducible k-points. The sums over the Fermi surface are at 300 K, without spin–orbit coupling. The plasma frequency is Drude's, unscreened. All electrons are taken to have one mean free path λ, which isn't calculated. Correlations that make electrons heavier are left out."], "values": {"plasma_frequency_eV": 2.93, "rms_fermi_velocity_1e5_m_per_s": 2.99, "resistivity_times_mean_free_path_1e-16_ohm_m2": 19.1, "lowest_plasma_frequency_eV": 2.17, "highest_plasma_frequency_eV": 3.24, "resistivity_times_mean_free_path_along_best_axis_1e-16_ohm_m2": 15.2, "resistivity_times_mean_free_path_along_worst_axis_1e-16_ohm_m2": 39.9}, "structure": {"origin_choice": 2, "cell": {"a": 3.889, "c": 9.926}, "sites": [["Sc", "2c", 0.25, 0.25, 0.2262], ["Ni", "2a", 0.75, 0.25, 0], ["Ni", "2c", 0.25, 0.25, 0.6362], ["As", "2b", 0.75, 0.25, 0.5], ["As", "2c", 0.25, 0.25, 0.8644]], "relaxed_in": "r²SCAN", "starting_structure": "a calculated one from the Alexandria database"}, "ground_state": {"method": "r²SCAN", "program": "dft", "energy_above_hull_meV_per_atom": 123, "magnetic_order": "none"}, "notes_on_the_results": {"notes": ["The plasma frequency is 3.24 eV in the ab plane and 2.17 along c, with a root mean square of 2.93. On their own k-mesh, these sums have 0.55 states per eV and atom at the Fermi level.", "The resistivity times λ is 15.2 × 10⁻¹⁶ Ω m² in the ab plane and 39.9 along c, with a harmonic mean of 19.1."]}, "run_times": {"this_property": ["r²SCAN single point with band energies (10 atoms, 294 k-points, bands at 60 k-points): 26 s on 4 vCPUs (Intel Xeon).", "r²SCAN single point with band energies, 4 runs (10 atoms, 294 k-points): from 11 s (bands at 140 k-points) to 15 s (bands at 320 k-points) on 16 vCPUs, summing to 54 s.", "BoltzTraP2, band interpolation and Boltzmann transport, 3 runs (10 atoms, 5 bands): from 3 s (60 irreducible k-points) to 4 s (355 irreducible k-points) on 4 vCPUs (AMD EPYC), summing to 10 s.", "Together these used 17 vCPU-minutes."]}}